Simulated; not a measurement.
{"formula": "LaCuS2", "space_group": "P2_1/c", "property": "dielectric response", "method": {"name": "r²SCAN perturbation theory, at 0 K", "program": "dft"}, "notes": ["Our six compounds of Cu had electronic permittivities 15 to 38% too high.", "The indices and the reflectance, at normal incidence, hold well below the gap and above the vibrations, and the polarisability is by Clausius and Mossotti's relation. A single permittivity is a mean over directions, and the single index and the reflectance follow from the mean electronic permittivity. The principal indices are listed lowest first, and the birefringence is their spread.", "Tensors have x along a and y in the plane of a and b, and a Born tensor is that of the atom at its site's listed position, with a row for each direction of the field. An element's sites are numbered in the structure's order.", "The listed frequencies are harmonic, at Γ and transverse, with each degenerate set given once. Stability away from Γ wasn't calculated.", "The remaining notes are on the crystal's structure and ground state.", "A real form can lie above another if it is made at high pressure or temperature. DFT can also misrank two forms, as r²SCAN puts rutile above anatase, and hcp Co above bcc.", "r²SCAN puts Cu's and Ag's filled d levels too high, so such a compound's gap is typically 0.6 to 1.1 eV too narrow, and can close."], "caution": "Some of these results are doubtful; see the notes after them.", "values": {"static_permittivity": 18.5, "electronic_permittivity": 8.23, "ionic_permittivity": 10.3, "refractive_index": 2.87, "principal_refractive_indices": [2.786, 2.892, 2.925], "birefringence": 0.139, "reflectance_below_the_gap": 0.233, "electronic_polarisability_Å3_per_formula_unit": 14.0, "static_permittivity_tensor": [[16.2, 0, 0.5], [0, 20.0, 0], [0.5, 0, 19.4]], "electronic_permittivity_tensor": [[7.81, 0, -0.18], [0, 8.36, 0], [-0.18, 0, 8.51]], "born_charges_e": [{"site": "La", "mean": 4.36, "tensor": [[4.29, -0.15, 0.08], [-0.2, 4.72, -0.01], [0.09, 0.31, 4.08]]}, {"site": "Cu", "mean": 0.73, "tensor": [[0.46, -0.02, -0.01], [0.04, 0.73, 0.25], [0, 0.17, 0.99]]}, {"site": "S1", "mean": -2.62, "tensor": [[-2.44, 0.03, 0.05], [-0.01, -2.89, 0.21], [0.01, 0.34, -2.52]]}, {"site": "S2", "mean": -2.47, "tensor": [[-2.31, 0.52, -0.11], [0.69, -2.56, 0], [-0.1, -0.06, -2.55]]}], "infrared_active_frequencies_cm-1": [68, 70, 87, 88, 100, 105, 116, 118, 165, 183, 184, 201, 213, 220, 224, 229, 240, 261, 261, 296, 300], "permittivity_that_each_adds": [0.22, 0.28, 0.76, 0.16, 0.07, 0.04, 0.95, 0.43, 0.49, 2.06, 1.5, 0.23, 1.18, 0.13, 0.72, 0.57, 0.13, 0.02, 0.3, 0.06, 0.02], "other_optical_frequencies_cm-1": [49, 67, 86, 91, 96, 103, 104, 110, 116, 131, 146, 146, 198, 204, 218, 226, 227, 243, 254, 254, 273, 277, 280, 291], "highest_polar_longitudinal_frequency_cm-1": 311}, "structure": {"cell": {"a": 6.618, "b": 7.311, "c": 6.929, "beta": 98.05}, "sites": [["La", "4e", 0.1898, 0.0534, 0.301], ["Cu", "4e", 0.4258, 0.6608, 0.4496], ["S", "4e", 0.092, 0.7261, 0.4984], ["S", "4e", 0.4156, 0.1173, 0.725]], "relaxed_in": "r²SCAN", "starting_structure": "a measured one from the Crystallography Open Database"}, "ground_state": {"method": "r²SCAN", "program": "dft", "energy_above_hull_meV_per_atom": 12, "magnetic_order": "none"}, "notes_on_the_results": {"notes": ["The k-mesh may be coarse for the vibrations. It wasn't refined further, since a small error in their forces would change the static permittivity by under 4%.", "Of the 10.3 that the ions add to the mean permittivity, 2.06 comes from the vibration at 183 cm⁻¹ (kinetic energy 69% S, 17% Cu and 14% La), 1.50 from that at 184 cm⁻¹ (66% S, 20% La and 14% Cu) and 1.18 from that at 213 cm⁻¹ (75% S and 19% Cu). The lowest vibration that adds 0.1 or more is at 68 cm⁻¹ (79% Cu and 17% La), and adds 0.22. The polar vibrations' mean frequency, weighted by what each adds and taken over inverse squares, is 140 cm⁻¹.", "The lowest optical vibration's kinetic energy is 94% Cu, and the highest one's 97% S.", "The structure's symmetry forbids piezoelectricity.", "The remaining notes are on the crystal's structure and ground state.", "The crystal lies 12 meV per atom above another structure of this formula, one from our own calculations in space group Pnma."], "on_the_method": {"known_error": "In our tests against measurements, in r²SCAN, electronic permittivities over 5, in transition metals' compounds, were typically 16% too high (12 crystals), and static ones under 20 in those compounds were 13% off (10, mostly measured at room temperature)."}}, "run_times": {"this_property": ["r²SCAN DFPT Γ-point phonons, permittivity and Born charges with their ground state (16 atoms, 48 k-points, 5×5×5 k-mesh for the density and further k-points of its own for the field's response): 2.1 min on 16 vCPUs (AMD EPYC)."]}}